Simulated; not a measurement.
{"formula": "V5WMn4", "space_group": "P4/mmm", "property": "magnetocrystalline anisotropy and orbital moments", "method": {"name": "r²SCAN with spin–orbit coupling, in the projected form, by second variation, summed by tetrahedra", "program": "dft", "known_error": "On 20 ferromagnetic metals in our tests, given their measured structures and orders, it had the measured easy direction for 16 and the anisotropy constant within a factor of two for 10, but another order can reverse its sign. r²SCAN has no unique form for spins that can tilt. On 60 random magnets with small cells, in the DFT code but with smearing, older PAW data and coarser k-meshes, the spin–orbit part in its multicollinear form, which we trust less, differed from the projected form's by a median of 21%, and had the other sign for 6. In the projected form, second variation came within 10% of self-consistent runs for 56 of the 58 of those that had both."}, "notes": ["With so heavy an element, second variation can be a third off a self-consistent result.", "The anisotropy is for 0 K, and includes the dipolar energy. We haven't tested the orbital moments against measurements.", "The remaining notes are on the crystal's structure and ground state.", "r²SCAN can give a metal moments that are too large, or that the real one lacks, and can choose the wrong order.", "r²SCAN's large moments on V made several metals' volumes over 5% too large in our tests."], "structure": {"cell": {"a": 3.005, "c": 14.943}, "sites": [["V", "1a", 0, 0, 0], ["V", "2g", 0, 0, 0.1985], ["V", "2g", 0, 0, 0.3967], ["W", "1d", 0.5, 0.5, 0.5], ["Mn", "2h", 0.5, 0.5, 0.0988], ["Mn", "2h", 0.5, 0.5, 0.2953]], "relaxed_in": "r²SCAN", "starting_structure": "a calculated one from the Alexandria database"}, "values": {"anisotropy_constant_MJ_per_m3": -1.3, "anisotropy_energy_meV_per_magnetic_atom": -0.12, "easy_plane_at_right_angles_to": "c", "direction_is_clear_of_the_k_point_error": true, "orbital_moments_μB": {"spins along c": {"V1": -0.025, "V2": -0.024, "V3": -0.047, "Mn1": 0.01, "Mn2": 0.013}, "spins along a": {"V1": -0.024, "V2": -0.026, "V3": -0.051, "Mn1": 0.011, "Mn2": 0.015}}}, "ground_state": {"method": "r²SCAN", "program": "dft", "energy_above_hull_meV_per_atom": 18, "magnetic_order": "antiferromagnetic"}, "notes_on_the_results": {"notes": ["In the calculated order, spins are opposed in all of the Mn2–V2 pairs at 2.57 Å and in all of the Mn1–V1 pairs at 2.59 Å. An element's sites are numbered as they come in the structure. The real crystal's pattern can be another.", "Spin–orbit coupling is added to the collinear state by second variation. In r²SCAN the spin moments within atomic spheres are V1 ±2.03, V2 ±2.00, V3 ±1.25, Mn1 ±2.72, Mn2 ±2.66 μB. The magnetic atoms are taken to be those of V1, V2, V3, Mn1 and Mn2.", "The spins lie in the plane at right angles to c. Along c they cost 0.121 meV per magnetic atom more, so K = −1.30 MJ/m³, to within about 0.12 from the k-points and how they are summed.", "In meV per magnetic atom, the energy along a less that along c is made of −0.098 from spin–orbit coupling in second variation with smearing, −0.022 from removing the smearing and −0.002 from the dipolar fields between the atoms (without a sample's shape). Half the change in each element's spin–orbit energy is V −0.025, W −0.085, Mn +0.005. That splits what two elements cause together equally between them, and would add up to the first part if second order were exact.", "Orbital moments are means over a site's atoms, projected on orthogonalised (Löwdin) atomic orbitals, in second variation, and positive where parallel to the atom's spin.", "The dipolar part is summed over the spin density of the run without spin–orbit coupling. It leaves out each atom's field on itself, taking an atom to be all the points that lie nearest to it. With touching spheres as the atoms, it would be −0.001 meV per magnetic atom, in place of −0.002.", "In its projected form, r²SCAN sees the spin density only along the direction that is being tested, so a tilt of the spins away from that direction has no exchange field.", "The finest k-mesh has 4,374 points. The directions' energies are summed on it by tetrahedra, which have no smearing but converge more slowly with the k-mesh. The density, the spin and orbital moments and the elements' shares have a Gaussian smearing of 0.1 eV. The PAW data and the cutoff, of 528 eV, are the defaults of the DFT code."]}, "run_times": {"this_property": ["r²SCAN single point (20 atoms, 162 k-points, spin-polarised): 39 s on 8 vCPUs (Intel Xeon).", "NumPy and SciPy, dipolar sum over the spin density: 8 s on 8 vCPUs (Intel Xeon).", "r²SCAN single point with force-theorem magnetic anisotropy, continued from the converged state, 3 runs (20 atoms, 162 k-points, spin-polarised): from 3.1 min to 20 min (4,374-point k-mesh for the non-self-consistent bands) on 8 vCPUs (Intel Xeon), summing to 30 min.", "Together these used 4.1 vCPU-hours."]}}